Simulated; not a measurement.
{"formula": "Cu5AlGe", "space_group": "P4/mmm", "property": "relaxed structure and formation energy", "method": {"name": "r²SCAN", "program": "dft", "known_error": "On alloys and other crystals with few anions or none in our tests, it missed measured formation enthalpies by 0.05 eV per atom and volumes by 1.5% on average. Its competing phases and elements may have used any of our builds. Put on one zero, their energies agreed within 0.13 meV per atom in nine of ten, but about one magnetic run in fifty ended in another state."}, "notes": ["The hull is built from a list of measured and predicted phases of these elements, in the same method. Most of those were relaxed by a learned potential and then loosely by DFT, which in a few left the potential's cell as it was.", "In our tests the cohesive energies of 22 transition metals missed by 0.4 eV per atom on average, and a compound carries its elements' errors in proportion.", "The states at the Fermi level are averaged over about 0.1 eV.", "A label such as Cu1 counts that element's sites, in the structure's order.", "The formation energy is relative to fcc Cu, fcc Al and diamond Ge.", "Our list of phases has no other structure of this formula, so none was compared."], "structure": {"cell": {"a": 3.854, "c": 6.245}, "sites": [["Cu", "1a", 0, 0, 0], ["Cu", "4i", 0, 0.5, 0.2667], ["Al", "1c", 0.5, 0.5, 0], ["Ge", "1b", 0, 0, 0.5]], "relaxed_in": "r²SCAN", "before_relaxation": {"source": "a calculated one from the Alexandria database", "space_group": "P4/mmm", "cell": {"a": 3.944, "c": 6.182}, "sites": [["Cu", "1a", 0, 0, 0], ["Cu", "4i", 0, 0.5, 0.2673], ["Al", "1c", 0.5, 0.5, 0], ["Ge", "1b", 0, 0, 0.5]]}}, "values": {"formation_energy_eV_per_atom": -0.015, "energy_above_hull_meV_per_atom": 102, "cohesive_energy_eV_per_atom": 3.86, "band_gap_eV": 0.0, "states_at_fermi_level_per_eV_per_atom": 0.3, "unenhanced_sommerfeld_coefficient_mJ_per_K2_per_mol_of_atoms": 0.7, "density_g_per_cm3": 7.47, "volume_Å3_per_atom": 13.25, "magnetic_order": "none", "dimensions_of_bonding": 3, "is_polar": false, "nearest_neighbours_Å": {"Cu–Ge": 2.42, "Cu–Al": 2.55, "Cu–Cu": 2.55}, "neighbours": {"Cu1": "8 Cu at 2.55 Å and 4 Al at 2.73 Å", "Cu2": "2 Ge at 2.42 Å, 7 Cu (2 at 2.55, 4 at 2.73 and 1 at 2.91 Å) and 2 Al at 2.55 Å", "Al": "12 Cu (8 at 2.55 and 4 at 2.73 Å) [cuboctahedron]", "Ge": "8 Cu at 2.42 Å [cube]"}, "shortest_distances_of_other_pairs_Å": {"Al–Al": 3.85, "Ge–Ge": 3.85}, "lowest_mixture_of_other_formulas": [{"formula": "Cu5Al", "space_group": "P-62m", "share_of_atoms": 0.857, "formation_energy_eV_per_atom": -0.137, "structure_is_from": "Alexandria"}, {"formula": "Ge", "share_of_atoms": 0.143}], "energy_above_that_mixture_meV_per_atom": 102}, "notes_on_the_results": {"notes": ["DFT reaches this structure both by itself and after a learned potential has taken the relaxation's first steps. No distortion of lower symmetry was looked for, except any that an order of spins or orbitals brings, so the crystal may be unstable against one.", "No lower state came from starting with parallel spins."]}, "run_times": {"relaxation_and_ground_state": ["The learned potential PET-MAD, first guess at the structure, which DFT may not use (7 atoms): 13 s on 4 vCPUs (AMD EPYC).", "r²SCAN single point, 6 runs (7 atoms): from 7 s (384 k-points, light settings) to 25 s (968 k-points) on 4 vCPUs (Intel Xeon), summing to 81 s.", "r²SCAN relaxation, 3 runs (7 atoms): from 12 s (150 k-points, 10 steps) to 27 s (384 k-points, 8 steps) on 4 vCPUs (Intel Xeon), summing to 60 s.", "r²SCAN relaxation (7 atoms, 968 k-points, 9 steps): 9 s on 16 vCPUs (AMD EPYC).", "r²SCAN single point with band energies (7 atoms, 490 k-points, bands at 233 k-points): 15 s on 4 vCPUs (Intel Xeon).", "Together these used 14 vCPU-minutes."]}}